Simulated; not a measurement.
{"formula": "Pd3AuSb6Te2", "space_group": "R-3", "property": "Mössbauer parameters", "of": {"nucleus": "121Sb"}, "method": {"name": "r²SCAN", "program": "dft", "known_error": "In our tests its isomer shifts missed 16 measured ones by 0.5 mm/s on average, and its quadrupole couplings missed 83 measured ones of various elements, three of them Sb's, by 10% in the median."}, "notes": ["The parameters are for atoms at rest. Velocities are for the γ ray of 37.13 keV. The coupling is eQVzz, for the ground level's tabulated quadrupole moment Q of −543 mb (Stone, IAEA, INDC(NDS)-0833, 2021).", "The isomer shift is against InSb, from the density at the nucleus by a straight line that is fitted to the measured shifts of 16 sites. In our tests that line put InSb itself at +0.47 mm/s, and not at zero. How well it ranks similar crystals hasn't been tested.", "Spin–orbit coupling is left out, which can move the gradients at and beside Au, Sb and Te. In our tests it moved some heavy elements' by next to nothing, and Bi's in Bi₂Se₃ by over half.", "Where the asymmetry is near 1, the signs and Vzz's axis say little."], "values": {"sites": {"Sb": {"isomer_shift_mm_per_s": -1.54, "quadrupole_coupling_mm_per_s": -2.49, "Vzz_1e21_V_per_m2": 5.67, "asymmetry": 0.93, "Vzz_axis": "at 74° to its shortest bond (to Pd)"}}}, "structure": {"cell": {"a": 9.352, "c": 11.415}, "sites": [["Pd", "9d", 0.5, 0, 0.5], ["Au", "3b", 0, 0, 0.5], ["Sb", "18f", 0.0004, 0.2543, 0.627], ["Te", "6c", 0, 0, 0.1323]], "relaxed_in": "r²SCAN", "starting_structure": "a calculated one, made by putting other elements into a structure from the Materials Project or the Crystallography Open Database and relaxing it with the learned potential PET-OMat"}, "ground_state": {"method": "r²SCAN", "program": "dft", "energy_above_hull_meV_per_atom": 46, "magnetic_order": "none"}, "notes_on_the_results": {"notes": ["By Löwdin's projections, Sb's valence shell holds 1.76 s and 3.31 p electrons, of which the p orbital along the axis of Vzz holds 1.10 electrons, and the two across it 1.10 each on average. These counts move charge from anions to cations, so they compare only between sites with like neighbours, and to about 0.03 electron. In our tests an imbalance of under 0.2 electron followed the gradient poorly. In a few test crystals an s electron was worth about −19 mm/s of shift, and a p electron +1."]}, "run_times": {"this_property": ["r²SCAN single point with electric field gradients, 2 runs (12 atoms): 14 s (324 k-points) and 21 s (686 k-points) on 16 vCPUs (AMD EPYC).", "r²SCAN single point (12 atoms, 324 k-points): 17 s on 16 vCPUs (AMD EPYC).", "Together these used 14 vCPU-minutes."]}}